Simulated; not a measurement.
{"formula": "InAlSb2", "space_group": "P-4m2", "property": "Seebeck coefficient against doping and temperature", "of": {"carriers": "electrons"}, "method": {"name": "Boltzmann equation at a constant relaxation time, on HSE06's bands with spin–orbit coupling, as our own script fitted them to its levels and r²SCAN's", "program": "The DFT code and BoltzTraP2 26.3.1", "known_error": "In our tests on 16 doped crystals with gaps under 1 eV in r²SCAN, it missed 66 measured coefficients by 20 μV/K in the median, and nine in ten by under 70."}, "notes": ["BoltzTraP2 interpolated the bands from 276 k-points that symmetry leaves distinct, and misses further points near the edges by about 1 meV.", "Each mass is that of one parabolic band with as many electrons and the same conductivity or Seebeck coefficient.", "The values without an axis are for grains of all orientations side by side.", "While one sign of carrier conducts, the coefficient depends on how the relaxation time changes with energy, and not on its length. The second set of values has scattering in proportion to the density of states, which in doped crystals missed measurements by more, nearly always falling short, and sometimes had the wrong sign.", "Doping only moves the Fermi level in the static crystal's bands, which is crude at 10²¹ per cm³. Phonon drag and polarons are left out, and whether the crystal can be so doped or so heated isn't calculated.", "The remaining notes are on the crystal's structure and ground state.", "Without spin–orbit coupling, a narrow gap in r²SCAN+rVV10 of a compound of Sb, Te, Hg or Tl can be too wide as well as too narrow.", "With spin–orbit coupling a gap in r²SCAN+rVV10 is usually too narrow, so it needn't be nearer the real one than the gap without."], "values": {"net_doping_per_cm3": [1e+18, 1e+19, 1e+20, 1e+21], "seebeck_coefficient_microvolt_per_K": {"300 K": [-302, -154, -73, -36], "600 K": [-457, -274, -143, -71], "900 K": [-558, -367, -206, -104]}, "seebeck_coefficient_with_scattering_by_density_of_states_microvolt_per_K": {"300 K": [-151, -53, -13, -6], "600 K": [-299, -130, -36, -13], "900 K": [-394, -208, -72, -22]}, "seebeck_coefficient_by_axis_microvolt_per_K": {"a": {"300 K": [-299, -154, -74, -35], "600 K": [-456, -274, -143, -71], "900 K": [-558, -367, -206, -104]}, "c": {"300 K": [-309, -155, -72, -37], "600 K": [-458, -274, -142, -72], "900 K": [-557, -366, -205, -104]}}, "conductivity_over_relaxation_time_1e18_per_ohm_m_s": {"300 K": [0.24, 2.0, 14, 97], "600 K": [0.18, 1.7, 13, 95], "900 K": [0.14, 1.4, 12, 92]}, "conductivity_over_relaxation_time_by_axis_1e18_per_ohm_m_s": {"a": {"300 K": [0.25, 2.1, 15, 100], "600 K": [0.18, 1.7, 14, 100], "900 K": [0.15, 1.5, 13, 97]}, "c": {"300 K": [0.21, 1.9, 13, 87], "600 K": [0.16, 1.5, 12, 86], "900 K": [0.13, 1.3, 11, 83]}}, "undoped_seebeck_coefficient_microvolt_per_K": {"600 K": -446, "900 K": -300}, "undoped_seebeck_coefficient_with_scattering_by_density_of_states_microvolt_per_K": {"600 K": -594, "900 K": -362}, "undoped_seebeck_coefficient_by_axis_microvolt_per_K": {"a": {"600 K": -441, "900 K": -304}, "c": {"600 K": -457, "900 K": -289}}, "undoped_conductivity_over_relaxation_time_1e18_per_ohm_m_s": {"600 K": 0.00013, "900 K": 0.0085}, "undoped_conductivity_over_relaxation_time_by_axis_1e18_per_ohm_m_s": {"a": {"600 K": 0.00014, "900 K": 0.0089}, "c": {"600 K": 0.00012, "900 K": 0.0077}}, "undoped_carriers_of_each_sign_per_cm3": {"600 K": 530000000000000.0, "900 K": 4.1e+16}, "fermi_level_above_the_conduction_band_bottom_eV": {"300 K": [0.0, 0.08, 0.22, 0.5], "600 K": [-0.1, 0.02, 0.19, 0.48], "900 K": [-0.25, -0.06, 0.15, 0.46]}, "conductivity_mass_in_electron_masses": {"300 K": [0.12, 0.14, 0.2, 0.29], "600 K": [0.16, 0.17, 0.21, 0.3], "900 K": [0.2, 0.2, 0.23, 0.31]}, "seebeck_mass_in_electron_masses": {"300 K": [0.22, 0.29, 0.54, 1.2], "600 K": [0.38, 0.41, 0.61, 1.2], "900 K": [0.55, 0.58, 0.73, 1.3]}, "highest_power_factor_over_relaxation_time_1e10_W_per_m_K2_s": {"300 K": 12, "600 K": 48, "900 K": 100}, "doping_at_that_power_factor_per_cm3": {"300 K": 1e+21, "600 K": 1e+21, "900 K": 1e+21}, "seebeck_coefficient_at_that_power_factor_microvolt_per_K": {"300 K": -36, "600 K": -71, "900 K": -104}, "with_a_coefficient_of_at_least_100_microvolt_per_K": {"highest_power_factor_over_relaxation_time_1e10_W_per_m_K2_s": {"300 K": 6.1, "600 K": 38}, "doping_at_that_power_factor_per_cm3": {"300 K": 4e+19, "600 K": 3e+20}, "seebeck_coefficient_at_that_power_factor_microvolt_per_K": {"300 K": -101, "600 K": -101}}, "gap_of_these_bands_eV": 1.02}, "structure": {"cell": {"a": 4.476, "c": 6.34}, "sites": [["In", "1a", 0, 0, 0], ["Al", "1c", 0.5, 0.5, 0.5], ["Sb", "2g", 0, 0.5, 0.2669]], "relaxed_in": "r²SCAN+rVV10", "starting_structure": "a calculated one from the Materials Project"}, "ground_state": {"method": "r²SCAN+rVV10", "program": "dft", "energy_above_hull_meV_per_atom": 8, "magnetic_order": "none"}, "notes_on_the_results": {"notes": ["The bands are r²SCAN's, corrected by a fit to HSE06's own levels at 63 k-points. Near the edges the fit misses a point that is left out of it by about 4 meV, on average.", "The bands have a gap of 1.02 eV, against a gap of 0.81 eV in r²SCAN with spin–orbit coupling.", "Within 0.3 eV of their bottom, the conduction bands have minima at Γ (one valley), at R (2 valleys, 0.04 eV higher) and at M (one valley, 0.14 eV higher). Valleys with a barrier of under 15 meV between them count as one.", "The undoped values hang on the gap, and the coefficient above all on the assumption that electrons and holes have the same relaxation time. At 600 and 900 K they hold only for a perfect crystal, since a real one's defects can outnumber so few carriers. At 300 K the gap is too wide for the sums to give them.", "The highest power factor is sought among the dopings of 10¹⁷ to 10²¹ per cm³ that give the coefficient the carriers' own sign, and leave the Fermi level within 0.5 eV of the gap. At 300, 600 and 900 K it is still rising at one of those limits. At 300 and 600 K its coefficient is under 100 μV/K in size, so the carriers' own conduction of heat would leave a poor thermoelectric.", "The remaining notes are on the crystal's structure and ground state.", "The crystal lies 8 meV per atom above another structure of this formula, one from Alexandria in space group I-42d."]}, "run_times": {"this_property": ["r²SCAN single point, 2 runs (4 atoms): 3 s (294 k-points) and 6 s (72 k-points) on 4 vCPUs.", "r²SCAN single point with band energies, 2 runs (4 atoms, 72 k-points): 10 s (bands at 27 k-points) and 13 s (bands at 66 k-points) on 4 vCPUs (Intel Xeon).", "r²SCAN+SOC single point with band energies, 3 runs (4 atoms, 72 k-points): from 10 s (bands at 4 k-points) to 22 s (bands at 40 k-points) on 4 vCPUs (AMD EPYC), summing to 48 s.", "r²SCAN+SOC single point with band energies, 3 runs (4 atoms, 72 k-points): from 8 s (bands at 78 k-points) to 16 s (bands at 125 k-points) on 16 vCPUs (AMD EPYC), summing to 37 s.", "Gaussian-process model of a hybrid's correction to the bands, 3 runs: 2 to 3 s each on 4 vCPUs (Intel Xeon), summing to 7 s.", "HSE06+SOC single point with band energies, 2 runs (4 atoms, 64 k-points, light settings): 58 s (bands at 20 k-points) and 74 s (bands at 28 k-points) on 16 vCPUs (AMD EPYC).", "BoltzTraP2, band interpolation and Boltzmann transport (4 atoms, 14 bands, 276 irreducible k-points): 18 s on 4 vCPUs (Intel Xeon).", "BoltzTraP2, band interpolation and search for valleys (4 atoms, 14 bands, 276 irreducible k-points): 21 s on 4 vCPUs (Intel Xeon).", "Together these used 53 vCPU-minutes."]}}